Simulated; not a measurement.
{"formula": "ScInSnF6", "space_group": "P3m1", "property": "Seebeck coefficient against doping and temperature", "of": {"carriers": "holes"}, "method": {"name": "Boltzmann equation at a constant relaxation time, on HSE06's bands with spin–orbit coupling, as our own script fitted them to its levels and r²SCAN's", "program": "The DFT code and BoltzTraP2 26.3.1", "known_error": "In our only tests with gaps over 1 eV in r²SCAN, on three oxides and TiCoSb, whose gaps reach 2.2 eV, it fell short of all 14 measured coefficients, typically by a third."}, "notes": ["BoltzTraP2 interpolated the bands from 177 k-points that symmetry leaves distinct, and misses further points near the edges by about 1 meV.", "Each mass is that of one parabolic band with as many holes and the same conductivity or Seebeck coefficient.", "The values without an axis are for grains of all orientations side by side.", "While one sign of carrier conducts, the coefficient depends on how the relaxation time changes with energy, and not on its length. The second set of values has scattering in proportion to the density of states, which in doped crystals missed measurements by more, nearly always falling short, and sometimes had the wrong sign.", "Doping only moves the Fermi level in the static crystal's bands, which is crude at 10²¹ per cm³. Phonon drag and polarons are left out, and whether the crystal can be so doped or so heated isn't calculated.", "The remaining notes are on the crystal's structure and ground state.", "The gap of a halide in r²SCAN+rVV10 is typically 25 to 35% too narrow, by our tests.", "With spin–orbit coupling a gap in r²SCAN+rVV10 is usually too narrow, so it needn't be nearer the real one than the gap without."], "caution": "Some of these results are doubtful; see the notes after them.", "structure": {"cell": {"a": 5.982, "c": 4.807}, "sites": [["Sc", "1a", 0, 0, 0], ["In", "1b", "1/3", "2/3", 0.4443], ["Sn", "1c", "2/3", "1/3", 0.9313], ["F", "3d", 0.1602, 0.8398, 0.7777], ["F", "3d", 0.8257, 0.1743, 0.2154]], "relaxed_in": "r²SCAN+rVV10", "starting_structure": "a calculated one from the Alexandria database"}, "values": {"net_doping_per_cm3": [1e+18, 1e+19, 1e+20, 1e+21], "seebeck_coefficient_microvolt_per_K": {"300 K": [731, 533, 336, 145], "600 K": [784, 586, 387, 187], "900 K": [802, 603, 405, 203]}, "seebeck_coefficient_with_scattering_by_density_of_states_microvolt_per_K": {"300 K": [685, 487, 293, 121], "600 K": [762, 564, 366, 171], "900 K": [791, 593, 394, 195]}, "seebeck_coefficient_by_axis_microvolt_per_K": {"a": {"300 K": [725, 526, 329, 140], "600 K": [783, 585, 386, 188], "900 K": [804, 606, 407, 206]}, "c": {"300 K": [739, 541, 343, 150], "600 K": [785, 587, 388, 187], "900 K": [799, 601, 402, 199]}}, "conductivity_over_relaxation_time_1e18_per_ohm_m_s": {"300 K": [0.0051, 0.051, 0.5, 4.5], "600 K": [0.0038, 0.038, 0.38, 3.5], "900 K": [0.0029, 0.029, 0.29, 2.7]}, "conductivity_over_relaxation_time_by_axis_1e18_per_ohm_m_s": {"a": {"300 K": [0.0041, 0.041, 0.4, 3.5], "600 K": [0.003, 0.03, 0.29, 2.7], "900 K": [0.0023, 0.023, 0.23, 2.1]}, "c": {"300 K": [0.007, 0.07, 0.7, 6.6], "600 K": [0.0054, 0.054, 0.54, 5.0], "900 K": [0.0042, 0.042, 0.41, 3.8]}}, "fermi_level_below_the_valence_band_top_eV": {"300 K": [-0.16, -0.1, -0.04, 0.03], "600 K": [-0.37, -0.26, -0.14, 0.0], "900 K": [-0.6, -0.43, -0.25, -0.06]}, "conductivity_mass_in_electron_masses": {"300 K": [5.5, 5.5, 5.6, 6.2], "600 K": [7.4, 7.4, 7.5, 8.1], "900 K": [9.7, 9.7, 9.7, 10]}, "seebeck_mass_in_electron_masses": {"300 K": [6.3, 6.3, 6.3, 5.8], "600 K": [4.8, 4.7, 4.7, 4.3], "900 K": [3.6, 3.6, 3.6, 3.3]}, "highest_power_factor_over_relaxation_time_1e10_W_per_m_K2_s": {"300 K": 9.9, "600 K": 12, "900 K": 11}, "doping_at_that_power_factor_per_cm3": {"300 K": 7e+20, "600 K": 9e+20, "900 K": 1e+21}, "seebeck_coefficient_at_that_power_factor_microvolt_per_K": {"300 K": 176, "600 K": 194, "900 K": 203}, "gap_of_these_bands_eV": 3.96}, "ground_state": {"method": "r²SCAN+rVV10", "program": "dft", "energy_above_hull_meV_per_atom": 104, "magnetic_order": "none"}, "notes_on_the_results": {"notes": ["The holes are so heavy that they may hop rather than move in bands, which the calculation assumes.", "The bands are r²SCAN's, corrected by a fit to HSE06's own levels at 49 k-points. Near the edges the fit misses a point that is left out of it by about 6 meV, on average.", "The bands have a gap of 3.96 eV, against a gap of 3.40 eV in r²SCAN with spin–orbit coupling.", "Within 0.3 eV of their top, the valence bands have maxima at H (2 valleys). Valleys with a barrier of under 15 meV between them count as one.", "The highest power factor is sought among the dopings of 10¹⁷ to 10²¹ per cm³ that give the coefficient the carriers' own sign, and leave the Fermi level within 0.5 eV of the gap. At 900 K it is still rising at one of those limits.", "The remaining notes are on the crystal's structure and ground state.", "The crystal's relaxation began in space group P3 with 9 atoms in the primitive cell, and ended within 0.03 Å of the higher symmetry of space group P3m1."]}, "run_times": {"this_property": ["r²SCAN single point, 2 runs (9 atoms): 8 s (80 k-points) and 15 s (324 k-points) on 4 vCPUs (AMD EPYC).", "r²SCAN single point with band energies, 2 runs (9 atoms, 80 k-points): 10 s (bands at 29 k-points) and 17 s (bands at 76 k-points) on 4 vCPUs (AMD EPYC).", "r²SCAN+SOC single point with band energies, 4 runs (9 atoms, 80 k-points): from 8 s (bands at 11 k-points) to 31 s (bands at 152 k-points) on 16 vCPUs (Intel Xeon), summing to 84 s.", "Gaussian-process model of a hybrid's correction to the bands, 3 runs: 1 s each on 4 vCPUs (AMD EPYC), summing to 3 s.", "HSE06+SOC single point with band energies, 2 runs (9 atoms, 36 k-points, light settings): 3.7 min (bands at 17 k-points) and 3.7 min (bands at 21 k-points) on 16 vCPUs (Intel Xeon).", "BoltzTraP2, band interpolation and Boltzmann transport (9 atoms, 8 bands, 177 irreducible k-points): 3 s on 4 vCPUs (AMD EPYC).", "BoltzTraP2, band interpolation and search for valleys (9 atoms, 8 bands, 177 irreducible k-points): 1 s on 4 vCPUs (AMD EPYC).", "Together these used 2.4 vCPU-hours."]}}